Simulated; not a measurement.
{"formula": "RbSc(SeO3)2", "space_group": "P6_3mc", "property": "relaxed structure and ground state", "method": {"name": "revPBE+D3", "program": "dft", "in_general": "The crystal is relaxed with density functional theory in a plane-wave PAW code, using revPBE+D3, with spin. That is revPBE, a GGA functional, with the D3(BJ) correction for dispersion forces. DFT starts from a learned potential's guess (PET-MAD or PET-OMat) where that lies near the starting structure, and from the starting structure too where the guess goes far. A few collinear magnetic orders are tried wherever a moment survives, and the relaxation keeps the starting symmetry unless such an order lowers it. All this is at 0 K, for perfectly ordered crystals, without zero-point energy, spin–orbit coupling or a Hubbard U."}, "values": {"volume_Å3_per_atom": 16.96, "density_g_per_cm3": 3.76, "formation_energy_eV_per_atom": -1.712, "band_gap_eV": 4.2, "least_direct_gap_eV": 4.21, "magnetic_order": "none"}, "structure": {"cell": {"a": 5.668, "c": 12.192}, "sites": [["Rb", "2b", "1/3", "2/3", 0], ["Sc", "2b", "1/3", "2/3", 0.3094], ["Se", "2a", 0, 0, 0.3438], ["Se", "2b", "1/3", "2/3", 0.6507], ["O", "6c", 0.1564, 0.8436, 0.4098], ["O", "6c", 0.4915, 0.5085, 0.7102]], "relaxed_in": "revPBE+D3", "starting_structure": "a measured one from the Crystallography Open Database", "before_relaxation": {"space_group": "P6_3mc", "cell": {"a": 5.593, "c": 12.233}, "sites": [["Rb", "2b", "1/3", "2/3", 0], ["Sc", "2b", "1/3", "2/3", 0.31], ["Se", "2a", 0, 0, 0.346], ["Se", "2b", "1/3", "2/3", 0.6551], ["O", "6c", 0.1559, 0.8441, 0.4097], ["O", "6c", 0.4894, 0.5106, 0.7129]]}}, "measured": ["Measured at 298 K: a = 5.593 Å and c = 12.233 Å (Song and Ok, Inorganic Chemistry, 2015; COD 4342920). The relaxed volume is 2.4% larger. In the measured cell, the relaxed fractional coordinates put every atom within 0.04 Å of its measured place."], "notes_on_the_results": {"notes": ["Relaxed RbSc(SeO₃)₂: space group P6_3mc, 20 atoms in the primitive cell, 16.96 Å³ per atom, 3.76 g/cm³", "Neighbours: Rb has 9 O (6 at 3.04 and 3 at 3.09 Å). Sc has 6 O (3 at 2.10 and 3 at 2.12 Å) [ScO₆ octahedron]. Se1 has 3 O at 1.73 Å [SeO₃ trigonal pyramid]. Se2 has 3 O at 1.71 Å [SeO₃ trigonal pyramid]. O1 has 1 Se at 1.73 Å, 1 Sc at 2.12 Å (Se–O–Sc 117°) and 2 Rb at 3.04 Å. O2 has 1 Se at 1.71 Å, 1 Sc at 2.10 Å (Se–O–Sc 170°) and 1 Rb at 3.09 Å. The shortest Rb–Sc distance is 3.77 Å.", "Formation energy: −1.712 eV per atom, from bcc Rb (space group Im-3m), hcp Sc (space group P6_3/mmc), trigonal Se (space group P3_121) and O₂ molecules.", "Magnetism: no moments survive from a start with parallel spins.", "Band gap (revPBE+D3): 4.20 eV, indirect, from a point near k = (0.12, 0, 0) to Γ. At their nearest, the two edges' k-points lie 0.16 Å⁻¹ apart. The least direct gap is 4.21 eV, at Γ. Here k is in the reciprocal axes of the conventional cell."]}, "run_times": {"this_calculation": ["revPBE+D3 single point, 2 runs (20 atoms): 12 s (147 k-points) and 21 s (32 k-points, spin-polarised) on 4 vCPUs (Intel Xeon).", "revPBE+D3 relaxation (20 atoms, 32 k-points, 5 steps): 19 s on 4 vCPUs (Intel Xeon).", "revPBE+D3 single point with band energies, 2 runs (20 atoms, 32 k-points): 14 s (bands at 13 k-points) and 25 s (bands at 37 k-points) on 4 vCPUs (Intel Xeon).", "s-dftd3, D3 dispersion energies at several volumes (20 atoms): 1 s on 4 vCPUs (AMD EPYC).", "Together these used 6.1 vCPU-minutes."]}}